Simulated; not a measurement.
{"formula": "Gd2O3", "space_group": "P-3m1", "property": "band gap", "method": {"name": "HSE06, without phonons or spin–orbit coupling", "program": "dft"}, "notes": ["Whether the gap is direct is judged in the zone of the magnetic cell, which is twice as large as the crystal's primitive cell and folds its bands.", "HSE06 with spin–orbit coupling isn't set up here for magnets.", "The remaining notes are on the crystal's structure and ground state.", "A real form can lie above another if it is made at high pressure or temperature. DFT can also misrank two forms, as r²SCAN puts rutile above anatase, and hcp Co above bcc.", "r²SCAN can choose the wrong magnetic order, or give one to a crystal that really has none."], "caution": "The crystal's structure or ground state is in some doubt; see the notes after the results.", "structure": {"cell": {"a": 3.726, "c": 5.903}, "sites": [["Gd", "2d", "1/3", "2/3", 0.2481], ["O", "1a", 0, 0, 0], ["O", "2d", "1/3", "2/3", 0.6458]], "relaxed_in": "r²SCAN", "starting_structure": "a calculated one from the Materials Project"}, "values": {"band_gap_eV": 5.57, "gap_type": "indirect", "least_direct_gap_eV": 5.85, "band_gap_with_spin_orbit_eV": null}, "measured": ["Measured on Gd2O3 (bixbyite, Ia-3): band gap 5.3 eV.", "Measured on Gd2O3 (Ia-3): band gap 5.2 eV.", "Measured on Gd2O3 (Ia-3): band gap 5.5 eV.", "Measured on Gd2O3 (C2/m): optical gap 5.1 eV (roughly, at an unstated temperature, by electron energy-loss spectroscopy, on a thinned polycrystal)."], "ground_state": {"method": "r²SCAN", "program": "dft", "energy_above_hull_meV_per_atom": 30, "band_gap_eV": 4.34, "magnetic_order": "antiferromagnetic"}, "notes_on_the_results": {"notes": ["The remaining notes are on the crystal's structure and ground state.", "The crystal lies 30 meV per atom above another structure of this formula, a measured one (COD 4004084) in space group Ia-3."], "on_the_method": {"known_error": "In our tests on crystals other than halides to which it gave 4 to 6 eV, HSE06 missed 14 measured band gaps by 0.4 eV on average, nearly always too narrow, and 28 edges of absorption by as much, either way."}}, "run_times": {"this_property": ["HSE06 single point with band energies (10 atoms, 45 k-points, bands at 7 k-points, spin-polarised): 2.2 min on 16 vCPUs (AMD EPYC)."]}}